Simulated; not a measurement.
{"formula": "Zr3Rh2IrZn3", "space_group": "P-62m", "property": "plasma frequency and Fermi velocity", "method": {"name": "r²SCAN", "program": "The DFT code and BoltzTraP2 26.3.1", "known_error": "In our tests on 28 metals, its plasma frequencies missed the measured ones by 13% in the median and were mostly too high, most of all in the magnets Fe and FeSn, at 1.7 and 2.6 times the measured."}, "notes": ["BoltzTraP2 interpolated the bands from 760 irreducible k-points. The sums over the Fermi surface are at 300 K, without spin–orbit coupling. The plasma frequency is Drude's, unscreened. All electrons are taken to have one mean free path λ, which isn't calculated. Correlations that make electrons heavier are left out."], "structure": {"cell": {"a": 7.1, "c": 3.474}, "sites": [["Zr", "3f", 0.3974, 0, 0], ["Rh", "2d", "1/3", "2/3", 0.5], ["Ir", "1a", 0, 0, 0], ["Zn", "3g", 0.7336, 0, 0.5]], "relaxed_in": "r²SCAN", "starting_structure": "a calculated one from the Open Quantum Materials Database"}, "values": {"plasma_frequency_eV": 3.35, "rms_fermi_velocity_1e5_m_per_s": 3.29, "resistivity_times_mean_free_path_1e-16_ohm_m2": 15.3, "lowest_plasma_frequency_eV": 2.72, "highest_plasma_frequency_eV": 4.33, "resistivity_times_mean_free_path_along_best_axis_1e-16_ohm_m2": 9.8, "resistivity_times_mean_free_path_along_worst_axis_1e-16_ohm_m2": 21.4}, "ground_state": {"method": "r²SCAN", "program": "dft", "energy_above_hull_meV_per_atom": 97, "magnetic_order": "none"}, "notes_on_the_results": {"notes": ["The plasma frequency is 2.72 eV in the ab plane and 4.33 along c, with a root mean square of 3.35. On their own k-mesh, these sums have 0.67 states per eV and atom at the Fermi level.", "The resistivity times λ is 21.4 × 10⁻¹⁶ Ω m² in the ab plane and 9.80 along c, with a harmonic mean of 15.3."]}, "run_times": {"this_property": ["r²SCAN single point with band energies (9 atoms, 396 k-points, bands at 56 k-points): 34 s on 4 vCPUs (Intel Xeon).", "r²SCAN single point with band energies, 6 runs (9 atoms, 396 k-points): from 12 s (bands at 140 k-points) to 19 s (bands at 760 k-points) on 16 vCPUs, summing to 84 s.", "BoltzTraP2, band interpolation and Boltzmann transport, 4 runs (9 atoms, 7 bands): from 3 s (140 irreducible k-points) to 8 s (760 irreducible k-points) on 4 vCPUs (AMD EPYC), summing to 20 s.", "Together these used 26 vCPU-minutes."]}}